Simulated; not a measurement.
{"formula": "SnS", "space_group": "Cmcm", "property": "point defect", "of": {"defect": "O on S's site"}, "method": {"name": "HSE06 supercell at one k-point, with the atoms held where r²SCAN+rVV10 left them after a search in PBEsol, and corrected for its size", "program": "VASP 6.6.1, with our DFT code for the band gap and the permittivities, and pydefect 0.10.1 for the correction", "known_error": "This sort of defect wasn't checked systematically, but donors' levels deeper than 0.1 eV were 0.3 eV from measured ones on average, and anion vacancies' 0.5 eV."}, "notes": ["An electron that might trap itself beside it wasn't sought. Only the nearest neighbours are listed, so longer bonds may be left out.", "The remaining notes are on the crystal's structure and ground state.", "A real form can lie above another if it is made at high pressure or temperature. DFT can also misrank two forms, as r²SCAN puts rutile above anatase, and hcp Co above bcc."], "caution": "Some of these results are doubtful; see the notes after them.", "values": {"host_band_gap_eV": 0.56, "stable_charges": [0], "transition_levels": []}, "structure": {"cell": {"a": 4.062, "b": 11.565, "c": 4.063}, "sites": [["Sn", "4c", 0, 0.1251, 0.25], ["S", "4c", 0, 0.3476, 0.25]], "relaxed_in": "r²SCAN+rVV10", "starting_structure": "a calculated one from the Materials Project"}, "ground_state": {"method": "r²SCAN+rVV10", "program": "our DFT code", "energy_above_hull_meV_per_atom": 23, "magnetic_order": "none"}, "notes_on_the_results": {"notes": ["By its imaginary polar vibration the perfect crystal would distort at 0 K, and these numbers are for the undistorted form.", "Charges from +2 to −2 were calculated, in a supercell of 48 atoms whose images lie 11.6 Å apart. There, at one mean-value k-point, away from Γ, VASP relaxed 16 defect structures with PBEsol, and then, with r²SCAN+rVV10, the best at each charge that the defect held. A relaxation stops, often at its first step in the second functional, once it is predicted to gain under 4 meV more in the first or 8 meV in the second, and that gain is counted. One that runs out of steps may have up to 50 meV left. The size correction (after Kumagai and Oba) uses a static permittivity taken as 20 to over 200 by axis. In our DFT code's perturbation theory with r²SCAN a polar vibration is imaginary, at 97i cm⁻¹, so the crystal has no static permittivity of its own, and that vibration is taken as real and very soft.", "VASP then ran HSE06 on one of the defect's structures and on the perfect cell, with the atoms held. Those are the states that were stable in r²SCAN or might become so, and the hybrid hasn't tested any other charge. The valence-band top is the perfect cell's highest level, moved by r²SCAN's step from its k-point to the true top, and the gap of 0.6 eV is HSE06's by our DFT code. These values leave out spin–orbit coupling, which narrows the ground state's gap by 0.02 eV.", "The defect is neutral at every Fermi level, with no level found in the gap. No positive state was found to be stable in the gap. No negative state was found to be stable in the gap.", "Counting from the valence-band top, the study from r²SCAN+rVV10's energies, in the same gap, has no level in the gap.", "At a charge of 0, it has 3 Sn at 2.13 to 2.19 Å, where S had 5 Sn at 2.57 to 2.89 Å (of which 2 Sn are now 3.58 Å away), and lies 0.6 Å off the site.", "The remaining notes are on the crystal's structure and ground state.", "The crystal lies 23 meV per atom above another structure of this formula, a measured one (COD 8104281) in space group Pnma.", "In r²SCAN+rVV10, a gap as narrow as this crystal's is often half the real one, or less."]}, "run_times": {"this_property": ["Our DFT code, r²SCAN single point, 2 runs (4 atoms): 3 s (120 k-points) and 7 s (400 k-points) on 4 vCPUs (AMD EPYC).", "Our DFT code, r²SCAN single point with band energies, 5 runs (4 atoms): from 5 s (240 k-points, bands at 10 k-points) to 8 s (240 k-points, bands at 239 k-points) on 4 vCPUs (AMD EPYC), summing to 30 s.", "Our DFT code, HSE06 single point with band energies (4 atoms, 300 k-points, bands at 5 k-points): 54 s on 16 vCPUs (Intel Xeon).", "Our DFT code, r²SCAN DFPT Γ-point phonons, permittivity and Born charges with their ground state (4 atoms, 240 k-points, 750-point k-mesh for the density and further k-points of its own for the field's response): 36 s on 16 vCPUs (AMD EPYC).", "pydefect, finite-size charge corrections, 16 runs: 2 to 3 s each on 4 vCPUs (AMD EPYC), summing to 44 s.", "Its runs, timed or not, include those on the perfect crystal, and the semilocal search for the defect's structures."]}}